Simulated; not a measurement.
{"formula": "AgCu7F12", "space_group": "Im-3", "property": "magnetic ground state among collinear orders", "method": {"name": "r²SCAN", "program": "dft", "known_error": "On oxides and halides that come out as metals without a U in our tests, it told rightly whether a magnet has a net moment or is an antiferromagnet in 25 of 44, and gave moments to 32 of 38 that have no magnetic order. Its competing phases and elements may have used any of our builds. Put on one zero, their energies agreed within 0.13 meV per atom in nine of ten, but about one magnetic run in fifty ended in another state."}, "notes": ["The moments are spins alone, and a site's is that within a sphere whose radius is about 0.4 of its atom's shortest bond.", "A label such as Cu1 counts that element's sites, in the structure's order.", "Without a U, r²SCAN can turn an insulating oxide or halide with moments into a metal.", "r²SCAN can give a metal moments that are too large, or that the real one lacks, and can choose the wrong order."], "caution": "Some of these results are doubtful; see the notes after them.", "values": {"magnetic_order": "ferromagnetic", "kind_of_order_is_decided_in_this_method": true, "net_moment_μB_per_formula_unit": 4.0, "magnetisation_T": 0.2, "site_moments_μB": {"Cu1": 0.49, "Cu2": 0.47, "F": 0.06}, "spin_polarisation_at_fermi_level_percent": -100, "whole_band_gap_of_the_insulating_spin_eV": 1.23, "list_of_orders": [{"order": "parallel spins", "energy_meV_per_magnetic_atom": 0}, {"order": "spins opposed in 1/3 of the Cu1–Cu2 pairs at 3.35 Å, 2/3 of the Cu1–Cu1 pairs at 3.87 Å and none of the Cu2–Cu2 pairs at 3.87 Å", "energy_meV_per_magnetic_atom": 12.8}, {"order": "spins opposed in half of the Cu1–Cu2 pairs at 3.35 Å, 1/3 of the Cu1–Cu1 pairs at 3.87 Å and 1/3 of the Cu2–Cu2 pairs at 3.87 Å", "energy_meV_per_magnetic_atom": 30}, {"order": "spins opposed in all of the Cu1–Cu2 pairs at 3.35 Å, none of the Cu1–Cu1 pairs at 3.87 Å and none of the Cu2–Cu2 pairs at 3.87 Å", "energy_meV_per_magnetic_atom": 39}]}, "structure": {"cell": {"a": 7.732}, "sites": [["Ag", "2a", 0, 0, 0], ["Cu", "6b", 0, 0.5, 0.5], ["Cu", "8c", 0.25, 0.25, 0.25], ["F", "24g", 0, 0.1741, 0.3142]], "relaxed_in": "r²SCAN", "starting_structure": "a calculated one from the Alexandria database"}, "ground_state": {"method": "r²SCAN", "program": "dft", "energy_above_hull_meV_per_atom": 83}, "notes_on_the_results": {"notes": ["By their coarse meshes of k-points, the list's energies can be several meV off.", "The polarisation is averaged over about 0.1 eV, and is negative since it favours the minority spin.", "This is the lowest state found from 13 collinear starts. The list's distances and energies, per Cu, are from rougher runs with fewer k-points, on the structure relaxed from parallel spins. With the two compared states relaxed and with the full k-points, the best other state lies 7.3 meV per Cu higher. The list leaves out further states, from +31 up.", "The best other state, which lay at +12.8 meV per Cu in the rougher runs, has relaxed into a structure that differs from the ground state's by a strain of up to 6.7% and shifts of up to 0.08 Å. A start with parallel spins that is relaxed from there reaches no clearly lower form.", "The Cu ions lie on a symmetry axis and, by a rough count from the net moment, may have their d level partly filled, and no run started from a Jahn–Teller distortion that alternates from ion to ion. So r²SCAN could have missed a gap that needs such a distortion, or an order of the orbitals or charges.", "It is a half-metal, with its gap in the majority spin."]}}